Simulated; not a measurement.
{"film": "Rh", "face": "Rh(111)", "precursor": "Rh(CH2CHCH2)(CO)2", "co_reactants": ["O3", "H2"], "about": "A calculated cycle of thermal atomic layer deposition (ALD), in growth on one face of the film itself, so it says nothing of nucleation on another material. Its values are calculated, and use a measurement only where they say so. The precursor and the process may never have been tried, and volatility wasn't calculated. * marks an adsorbed species, (g) a gas and (s) a solid. Formulas show which atoms are joined, and no multiple bonds.", "caveat": "In rev-vdW-DF2's tests of this slab with Cl, CO and an adatom, a finer k-mesh than the energies' moved an energy of adsorption by up to 0.01 eV (0.6%), a wider cell (where the site was the same) by 0.04 eV (2.1%), and more held layers by 0.06 eV (3.0%), where the percentages are of those energies' mean size. The clean slab has no moment in rev-vdW-DF2, but r²SCAN+rVV10 has a magnetic state that is 3 meV an atom lower, which isn't used.", "series": ["Thermal ALD on Rh(111) with O3 and then H2, in which the metal's precursor changes", "Thermal ALD on Rh(111) from Rh(CH2CHCH2)(CO)2, in which the co-reactant changes", "Thermal ALD from Rh(CH2CHCH2)(CO)2 and O3 and then H2, in which the film or its face changes"], "conditions": "Rh(CH2CHCH2)(CO)2 at 10 Pa for 2 s, then O3 at 100 Pa for 10 s, then H2 at 100 Pa for 10 s, each followed by 5 s in vacuum.", "method": {"slab": "The slab was cut from the crystal at rev-vdW-DF2's lattice (a = 3.811 Å), and is 6.6 Å thick, with its lowest 50% of atoms held.", "dft": "Plane-wave PAW DFT in our DFT code. Each adsorbed fragment and each step was calculated alone on a slab about 11 to 14 Å wide. Learned potentials proposed poses and paths, and rev-vdW-DF2 gave the structures and the adsorbates' harmonic vibrations. r²SCAN+rVV10, optB88-vdW and RPBE are single points on those. optB88-vdW is close kin to rev-vdW-DF2, so their agreement shows little. RPBE has no dispersion, and can leave a molecule unbound on those structures, which acts as a false barrier to its landing, so its kinetics means little for bulky precursors.", "network": "The steps were listed by rule: the loss of each ligand, the scissions of small fragments, chosen transfers of H and of ligands, and the ways to volatile products. A step outside that list may be faster. A metal complex or silane that any of our cycles doses is taken only in the pose in which it lands, even where a step makes it on the face. Some have a form that is lower by 0.2 to about 2 eV, so such a step can be far too slow. A larger ligand breaks down only by the one or two routes that a rough search with the learned potential PET-MAD found easiest, and takes H in one order. That choice matters: for one Ru precursor, adding other cycles' carbon fragments cut the growth 7 to 600 times, and the precursor's own deposition thousands of times.", "rates": "Harmonic transition-state theory, on the adsorbates' own modes less a saddle's lowest, with those under 50 cm⁻¹ raised to that, and ideal gases with their full entropy. There's no tunnelling, and equivalent paths count once. Diffusion and a molecule's landing in its adsorbed state are assumed to have no barrier. An atom joins or leaves a solid, with no barrier, as a bare adatom. On a flat face a lone one usually lies well above the solid, so the last ligand may leave more easily at a real step or island. A metal atom can also do so with one of the face's O, as at a kink, and in a further run with one halogen. Either can give etching, which may or may not be real. Where DFT's layers of a compound film's own elements, or of Al or Zn, gather into islands, atoms also pass straight between those and the solids, which can speed etching as well as growth, though a step's values are a lone adatom's. Other atoms first have to leave theirs.", "simulation": "Our own mean-field rate equations, with 15 sites a nm² and nothing fitted to measurements, ran from the clean face for up to 100 cycles. Residues can go on building up for thousands, so even a growth that isn't marked as still changing may later fall, or stop. By-products never return, one with a metal, Si or B but no C or H leaves no faster than its vapour pressure in that functional allows (where it isn't also a reactant, and the calculated solids and 100 Pa of O2 can make it up; RPBE's is often many powers of ten above the others', and can give false etching), and the face keeps its structure. In a cycle, residues stay on top and block the face, and a solid that their chemical potentials favour is only noted. The precursor was also run by itself, on the steps that all its cycles on this face share, and once more with its metal's carbides, nitrides, oxides and phosphides free to grow and one atomic layer of the film within reach. Any carbon of its own can also become graphite, with no barrier, in a third such run, and in no other. In those three its own O, and its N except on a nitride, are crowded as its other fragments are. No other solid has a surface of its own, so the model can miss the growth of an oxide that ends a real window. The cycles ended sooner only where they repeated exactly, or were very slow to integrate. Any others are marked as still changing if their deposit varied by over 5% plus 0.005 atoms a nm² in the last 30, unless they swing. A swing's mean can depend on the time steps. Bare foreign adatoms that are under 1e-20 a site name no solid, unless the face also holds islands of them, or bare carbon chains.", "crowding": "A fragment's binding weakens as in DFT's layers of it, or of one with the same two or more atoms other than H, and steeply beyond the densest, which a small cell can make too sharp for a large ligand. Any other, and NH3, is raised by the layer's spreading pressure times its van der Waals footprint, and if it's volatile by at most its binding. Any attraction in DFT's layers is left out, unless single atoms gather into islands. A gas with a calculated vapour pressure counts as volatile above 1e-4 Pa, a sharp switch that can itself start or stop the growth. Only this cycle's own layers lend their curves, so another cycle on this face may crowd the same fragment differently. A molecule that may lie on top of the layer takes almost no room, so one that evaporates slowly can pile up past a layer. A metal complex's saddle is raised as its reactants are, and any other by the mean of its two sides. There are no hydrogen bonds between unlike species, so NH3 and H2O are hindered too much. In 5678 of our rev-vdW-DF2 calculations of a fragment or a saddle in a layer of another, made after this rule was chosen, the mean rise was 0.52 eV, and 0.80 eV by this rule, whose mean error was 0.50 eV (77% of the rises' mean size). 40% of those layers were of O, CO, Cl or F, and 75% on pure metals. A full layer can jam, since a step's products need their whole size in it, which can give a false lack of growth. Growth can be very sensitive to those sizes: making one residue 7% smaller cut one cycle's a hundredfold, and giving fragments that differ only in H their own sizes, in place of one, moved some onsets by over 200 K, in several functionals alike. The model also assumes that H crowds only H, that bare metal atoms crowd only each other, that a co-reactant's own O, N, halogen, Si, B, Al or Zn species crowd only each other (but for O beside a halide or oxide precursor), and that all the rest crowd each other. In DFT's layers those groups do crowd each other. The assumption stands in for a real layer's defects and for reactions on top of it, so the groups' amounts can add up to more than a real face holds. One further run has a single group. Where a layer was calculated in two cells, and its lone fragment binds more strongly in the wider one than in the narrower, that gain is left out, as is any smaller repulsion."}, "checks_against_measurements": ["This model missed our pass mark against published processes (70% of each outcome right, and temperatures within 50 K, better than guessing their median and 75% in order). So did an earlier version, whose cases guided its changes. It ran at its own doses, on flat faces, and is fitted to no case, but wasn't built blind to any. Growth counted, self-limited or not, at any temperature that the paper tried, unless one foreign solid stayed favoured. The figures are rev-vdW-DF2's. Its new cases are too few for a pass. Of 6 processes that grew the metal, it grew it in 3, but all of those are just old cases with one more dose. In 6 that grew an oxide or a nitride, it grew no metal, but nothing else either. For 7 precursors, its temperatures of decomposition were a mean 219 K from the published ones (42% of the absolute temperature; +162 K with its sign), or 120 K (23%; +40 K) if their carbon can become graphite, against 85 K for guessing their median. Many of the published ones are only upper bounds, and one is disputed. On the old cases, which are no test of the changes, it grew the metal in 19 of the 24 that did (RPBE in 4, and rev-vdW-DF2 in 2 if every adsorbate crowds every other), and wrongly in 3 of the 11 that didn't. It was off by 78 K (16%; +58 K) in 18 lowest reported temperatures of growth, against 47 K for guessing, and by 267 K (50%; +255 K) in 8 of decomposition, or 126 K (24%; +37 K) with graphite, against 86 K. Temperatures outside 50 to 650 °C count as those ends, and without graphite 9 of the 15 precursors didn't decompose below 650 °C. Most of the processes that grew the metal burn the ligands of Ru, Rh or Ir, and none confirms the model's growth from a chloride, or of a silicide or an aluminide.", "Against the tabulated enthalpies of 26 whole reactions of 12 precursors (halides, carbonyls and RuO₄), for each molecule of precursor, the mean absolute error was 1.57 eV (47% of the mean size) in rev-vdW-DF2, 1.59 (47%) in r²SCAN+rVV10, 1.94 (57%) in optB88-vdW and 1.76 (52%) in RPBE. Every one was too far uphill in every method, so the methods' spread doesn't show this error. VASP repeated three of them in all but RPBE, and was a further 0.05 to 0.36 eV uphill (2% to 13% of the error). In rev-vdW-DF2, 93 differences between them of over 0.3 eV (5.1 on average) were 15% off, and 95% had the right sign. So rev-vdW-DF2 missed our pass mark (0.5 eV and 15%). For 3 that burn two precursors' ligands, the mean absolute error was 5.53 eV (8.9% of the mean size) in rev-vdW-DF2, 4.46 (7.1%) in r²SCAN+rVV10, 5.67 (9.1%) in optB88-vdW and 4.88 (7.8%) in RPBE. So rev-vdW-DF2 missed our pass mark (the same).", "Against 15 barriers of small molecules on Ru, Rh, Ir and NiAl, derived from measurements (three are those of functionals that match molecular beams, one of them RPBE), the mean absolute error was 0.41 eV (46% of the mean size) in rev-vdW-DF2, 0.50 (55%) in r²SCAN+rVV10, 0.35 (39%) in optB88-vdW and 0.16 (18%) in RPBE. On average rev-vdW-DF2 put the 7 from the gas 0.56 eV (77%) too low, the 5 splittings on the surface 0.29 eV (31%) too low and the 3 recombinations 0.28 eV (22%) too high. In rev-vdW-DF2, 29 differences between them of over 0.2 eV (0.87 on average) were 58% off, and 86% had the right sign. So rev-vdW-DF2 missed our pass mark (0.2 eV and 25%, with differences under 50% off and 85% right in sign). RPBE met it. Trends between faces are barely tested. No measured case had a halogen, a precursor or a large ligand, or was on Mo or a silicide.", "Against 9 binding energies of H, O and small molecules on Ru, Rh and Ir, derived from measurements, the mean absolute error was 0.33 eV (29% of the mean size) in rev-vdW-DF2, 0.49 (43%) in r²SCAN+rVV10, 0.33 (29%) in optB88-vdW and 0.29 (25%) in RPBE. In rev-vdW-DF2, all of them were too strong. RPBE's error is mostly that of NH₃ and two alkanes, which it binds too weakly or not at all. In rev-vdW-DF2, 7 differences between them of over 0.2 eV (0.61 on average) were 25% off, and 100% had the right sign. So rev-vdW-DF2 missed our pass mark (0.2 eV and 25%, with differences under 50% off and 85% right in sign). Trends between faces are barely tested. No measured case had a halogen, a precursor or a large ligand, or was on Mo or a compound."], "this_network": {"fragments": 61, "steps": {"with a saddle": 118, "with an estimated top": 2, "dropped, since a fragment of theirs falls apart by itself": 1, "left out for want of a value": 1}, "layers": 11, "left_out": ["CH2* + O* → CH* + OH*"]}, "how_steps_are_given": "Each functional's list is the reaction energy and the barrier (electronic, in eV), and log10 of the rate constant per second at 200, 300 and 400 °C. All are for the bare face, and count from reactants that lie apart, so crowding changes them. A rate is the constant times each reactant's coverage, and a landing's is for one site at its dose's pressure. The bonds and the prefactor are rev-vdW-DF2's, and the prefactor goes with the electronic barrier at 300 °C. The lists of fastest steps rank only scissions, chosen transfers and desorption, and not additions or most other reverse steps, which may be faster.", "cycle": {"simulation": "rev-vdW-DF2's at 175 °C", "outcome": "self-limited growth", "its last cycle's balance for each Rh atom, to two figures, without traces but with side reactions, which an endless supply of gas can make huge": "Rh(CH2CHCH2)(CO)2(g) + 4.4e+06 O3(g) + 2 H2(g) → Rh(s) + 3 CO2(g) + 2 CO(g) + 6.7e+06 O2(g) + 4.5 H2O(g)", "route": "One closed route along that cycle's net flows, for one unit of Rh. Others run beside it, so its net reaction needn't be the balance. On balance this route takes up no H2.", "net": {"reaction": "Rh(CH2CHCH2)(CO)2(g) + 17/2 O3(g) → Rh(s) + 3 CO2(g) + 2 CO(g) + 17/2 O2(g) + 5/2 H2O(g)", "electronic energy, and free energy at 200, 300 and 400 °C with each gas at 1 bar, in eV": {"rev-vdW-DF2": [-27.99, -32.24, -33.14, -34.02], "r²SCAN+rVV10": [-31.95, -36.2, -37.1, -37.98], "optB88-vdW": [-28.43, -32.67, -33.58, -34.46], "RPBE": [-28.87, -33.12, -34.02, -34.9]}, "agreement": "The functionals agree on the sign at 300 °C, where they differ by up to 3.96 eV, or 11% of its mean size.", "by_other_methods": {"about": "Enthalpy at 298 K, partly from measurement. The gases and the solid's free atoms are in each method, in Gaussians, with rev-vdW-DF2's vibrations. The atoms condense by their elements' measured enthalpies of sublimation (CRC Handbook, 2000), and a compound forms from its elements in rev-vdW-DF2. It has no spin–orbit coupling, whose lowering of a heavy atom would put deposition further downhill. No rate or simulation uses it. Against the tabulated enthalpies of 12 reductions of gaseous halides and oxides by H₂, the mean absolute error was 0.46 eV (20% of the mean size) in ωB97M-V, 0.55 (23%) in ωB97M(2) and 0.35 (15%) in CCSD(T). So ωB97M-V missed our pass mark (0.5 eV and 15%). On the 26 reactions by which the slabs' methods were checked, the mean absolute error was 0.72 eV (21% of the mean size) in ωB97M-V, 0.85 (25%) in ωB97M(2) and 0.32 (9.4%) in CCSD(T). On the 3 that burn ligands, the mean absolute error was 1.68 eV (2.7% of the mean size) in ωB97M-V, 1.68 (2.7%) in ωB97M(2) and 0.32 (2.1%) in CCSD(T) (on the 1 that gave a value). No scored case had Rh or Ir.", "enthalpy_at_25_°C_eV": {"CCSD(T)": -31.94, "ωB97M-V": -34.83, "ωB97M(2)": -33.93}}}, "doses": [{"dose": "Rh(CH2CHCH2)(CO)2", "sum": "Rh(CH2CHCH2)(CO)2(g) → Rh(s) + CCHC* + 2 CO(g) + 2 H2(g)", "steps": [{"step": "Rh(CH2CHCH2)(CO)2(g) → Rh(CH2CHCH2)(CO)2*", "rev-vdW-DF2": [-3.27, 0.0, 3.8, 3.7, 3.7], "r²SCAN+rVV10": [-3.78, 0.0, 3.8, 3.7, 3.7], "optB88-vdW": [-3.25, 0.0, 3.8, 3.7, 3.7], "RPBE": [-1.63, 0.0, 3.8, 3.7, 3.7]}, {"step": "Rh(CH2CHCH2)(CO)2* → Rh(CH2CHCH2)(CO)* + CO*", "rev-vdW-DF2": [-0.11, 0.25, 10.7, 11.1, 11.5], "r²SCAN+rVV10": [-0.1, 0.24, 10.8, 11.3, 11.6], "optB88-vdW": [-0.07, 0.26, 10.6, 11.1, 11.4], "RPBE": [-0.14, 0.22, 11.1, 11.5, 11.7], "bonds_at_the_saddle": "Rh–C 2.76 Å", "log10_prefactor": 13.4}, {"step": "Rh(CH2CHCH2)(CO)* → Rh(CO)* + CH2CHCH2*", "note": "Its top is the highest of several saddles.", "rev-vdW-DF2": [0.1, 0.22, 10.9, 11.1, 11.3], "r²SCAN+rVV10": [0.05, 0.16, 11.5, 11.7, 11.8], "optB88-vdW": [0.12, 0.28, 10.2, 10.6, 10.9], "RPBE": [0.37, 0.59, 6.9, 7.8, 8.5], "bonds_at_the_saddle": "Rh–C 2.10 Å", "log10_prefactor": 13.0}, {"step": "CH2CHCH2* → CH2CHCH* + H*", "rev-vdW-DF2": [0.06, 0.53, 8.2, 9.0, 9.5], "r²SCAN+rVV10": [0.0, 0.5, 8.6, 9.3, 9.8], "optB88-vdW": [0.17, 0.66, 6.9, 7.9, 8.6], "RPBE": [0.19, 0.68, 6.7, 7.7, 8.4], "bonds_at_the_saddle": "C–H 1.60 Å", "log10_prefactor": 13.7}, {"step": "CH2CHCH* → CH2CHC* + H*", "rev-vdW-DF2": [-0.22, 0.32, 10.7, 11.1, 11.4], "r²SCAN+rVV10": [-0.28, 0.3, 10.9, 11.3, 11.5], "optB88-vdW": [-0.15, 0.4, 9.9, 10.4, 10.8], "RPBE": [-0.17, 0.38, 10.1, 10.6, 11.0], "bonds_at_the_saddle": "C–H 1.57 Å", "log10_prefactor": 13.9}, {"step": "CH2CHC* → CHCHC* + H*", "rev-vdW-DF2": [0.02, 0.55, 8.4, 9.2, 9.8], "r²SCAN+rVV10": [-0.09, 0.49, 9.1, 9.8, 10.3], "optB88-vdW": [0.13, 0.66, 7.2, 8.2, 9.0], "RPBE": [0.15, 0.68, 7.0, 8.1, 8.9], "bonds_at_the_saddle": "C–H 1.58 Å", "log10_prefactor": 14.1}, {"step": "CHCHC* → CCHC* + H*", "rev-vdW-DF2": [0.23, 0.75, 6.4, 7.6, 8.4], "r²SCAN+rVV10": [0.19, 0.75, 6.4, 7.6, 8.4], "optB88-vdW": [0.32, 0.84, 5.5, 6.8, 7.8], "RPBE": [0.29, 0.81, 5.8, 7.1, 8.0], "bonds_at_the_saddle": "C–H 1.63 Å", "log10_prefactor": 14.2}, {"step": "Rh(CO)* → Rh* + CO*", "rev-vdW-DF2": [0.14, 0.35, 9.2, 9.9, 10.3], "r²SCAN+rVV10": [0.17, 0.31, 9.6, 10.2, 10.6], "optB88-vdW": [0.18, 0.34, 9.3, 9.9, 10.4], "RPBE": [0.25, 0.42, 8.5, 9.3, 9.8], "bonds_at_the_saddle": "Rh–C 2.54 Å", "log10_prefactor": 12.9}, {"step": "CO* → CO(g)", "times": "2", "rev-vdW-DF2": [2.1, 2.1, -5.7, -1.9, 0.7], "r²SCAN+rVV10": [2.3, 2.3, -7.8, -3.7, -0.8], "optB88-vdW": [2.0, 2.0, -4.6, -1.0, 1.5], "RPBE": [1.58, 1.58, -0.2, 2.7, 4.6], "log10_prefactor": 16.6}, {"step": "2 H* → H2*, with no saddle by assumption", "times": "2", "note": "Many starts of H2* fell apart as they relaxed on the learned potential PET-MAD, so the simulation lets it split and rejoin with no saddle, beside any path that has one. DFT didn't test that.", "reaction_energy_eV": {"rev-vdW-DF2": 0.57, "r²SCAN+rVV10": 0.62, "optB88-vdW": 0.53, "RPBE": 0.53}}, {"step": "H2* → H2(g)", "times": "2", "rev-vdW-DF2": [0.47, 0.47, 9.4, 10.2, 10.7], "r²SCAN+rVV10": [0.65, 0.65, 7.4, 8.6, 9.3], "optB88-vdW": [0.39, 0.39, 10.3, 10.9, 11.3], "RPBE": [0.22, 0.22, 12.0, 12.3, 12.6], "log10_prefactor": 14.3}, {"step": "Rh* → Rh(s)", "reaction_energy_eV": {"rev-vdW-DF2": -1.55, "r²SCAN+rVV10": -1.62, "optB88-vdW": -1.47, "RPBE": -1.36}}]}, {"dose": "O3", "sum": "17/2 O3(g) + CCHC* → 3 CO2(g) + 17/2 O2(g) + 1/2 H2O(g) + 2 O*", "steps": [{"step": "O3(g) → O2* + O*", "times": "17/2", "note": "No minimum was found for O3*, whose pieces stand for it.", "rev-vdW-DF2": [-5.22, 0.0, 5.1, 5.0, 5.0], "r²SCAN+rVV10": [-5.83, 0.0, 5.1, 5.0, 5.0], "optB88-vdW": [-5.32, 0.0, 5.1, 5.0, 5.0], "RPBE": [-4.15, 0.0, 5.1, 5.0, 5.0]}, {"step": "CCHC* → CHC* + C*", "rev-vdW-DF2": [-0.02, 1.13, 2.1, 4.2, 5.6], "r²SCAN+rVV10": [-0.18, 1.13, 2.2, 4.2, 5.6], "optB88-vdW": [0.04, 1.13, 2.2, 4.2, 5.6], "RPBE": [0.07, 1.18, 1.6, 3.7, 5.2], "bonds_at_the_saddle": "C–C 2.15 Å", "log10_prefactor": 14.1}, {"step": "CHC* + O* → CHCO*", "rev-vdW-DF2": [-0.22, 1.61, -4.2, -1.2, 0.9], "r²SCAN+rVV10": [-0.03, 1.78, -6.0, -2.7, -0.3], "optB88-vdW": [-0.32, 1.57, -3.7, -0.8, 1.3], "RPBE": [-0.56, 1.57, -3.8, -0.9, 1.2], "bonds_at_the_saddle": "C–O 1.90 Å", "log10_prefactor": 13.0}, {"step": "CHCO* → CO* + CH*", "rev-vdW-DF2": [-1.19, 0.24, 11.0, 11.4, 11.7], "r²SCAN+rVV10": [-1.33, 0.2, 11.4, 11.8, 12.0], "optB88-vdW": [-1.13, 0.32, 10.1, 10.7, 11.0], "RPBE": [-1.11, 0.31, 10.2, 10.8, 11.1], "bonds_at_the_saddle": "C–C 1.59 Å", "log10_prefactor": 13.5}, {"step": "O2* → O2(g)", "times": "17/2", "rev-vdW-DF2": [1.7, 1.7, -1.0, 2.1, 4.2], "r²SCAN+rVV10": [1.71, 1.71, -1.1, 2.0, 4.1], "optB88-vdW": [1.73, 1.73, -1.3, 1.8, 3.9], "RPBE": [0.92, 0.92, 7.3, 8.9, 10.0], "log10_prefactor": 17.0}, {"step": "CH* + O* → HCO*", "rev-vdW-DF2": [0.4, 1.68, -4.6, -1.5, 0.7], "r²SCAN+rVV10": [0.52, 1.84, -6.3, -2.9, -0.4], "optB88-vdW": [0.36, 1.69, -4.6, -1.5, 0.7], "RPBE": [0.28, 1.66, -4.4, -1.3, 0.9], "bonds_at_the_saddle": "C–O 1.81 Å", "log10_prefactor": 13.3}, {"step": "HCO* → CO* + H*", "rev-vdW-DF2": [-1.08, 0.34, 10.3, 10.8, 11.2], "r²SCAN+rVV10": [-1.15, 0.31, 10.7, 11.2, 11.5], "optB88-vdW": [-1.01, 0.39, 9.8, 10.4, 10.9], "RPBE": [-1.15, 0.35, 10.2, 10.8, 11.2], "bonds_at_the_saddle": "C–H 1.19 Å", "log10_prefactor": 13.9}, {"step": "C* + O* → CO*", "rev-vdW-DF2": [-0.96, 1.84, -6.1, -2.7, -0.3], "r²SCAN+rVV10": [-0.79, 2.03, -8.2, -4.4, -1.8], "optB88-vdW": [-1.0, 1.84, -6.1, -2.7, -0.3], "RPBE": [-1.24, 1.8, -5.7, -2.4, 0.0], "bonds_at_the_saddle": "C–O 1.86 Å", "log10_prefactor": 13.5}, {"step": "CO* + O* → CO2*", "times": "3", "rev-vdW-DF2": [0.95, 1.43, -2.1, 0.6, 2.5], "r²SCAN+rVV10": [1.12, 1.54, -3.2, -0.3, 1.7], "optB88-vdW": [0.86, 1.39, -1.6, 1.0, 2.9], "RPBE": [0.38, 1.36, -1.2, 1.3, 3.1], "bonds_at_the_saddle": "O–C 1.78 Å", "log10_prefactor": 13.2}, {"step": "CO2* → CO2(g)", "times": "3", "rev-vdW-DF2": [0.17, 0.17, 12.3, 12.4, 12.5], "r²SCAN+rVV10": [0.27, 0.27, 11.3, 11.6, 11.8], "optB88-vdW": [0.23, 0.23, 11.7, 11.9, 12.1], "RPBE": [-0.11, 0.0, 13.0, 13.1, 13.1], "log10_prefactor": 14.0}, {"step": "H* + O* → OH*", "times": "1/2", "rev-vdW-DF2": [0.29, 1.29, 0.6, 2.9, 4.5], "r²SCAN+rVV10": [0.29, 1.4, -0.6, 1.9, 3.7], "optB88-vdW": [0.25, 1.3, 0.4, 2.8, 4.4], "RPBE": [0.3, 1.27, 0.8, 3.1, 4.7], "bonds_at_the_saddle": "O–H 1.36 Å", "log10_prefactor": 14.2}, {"step": "OH* + H* → H2O*", "times": "1/2", "rev-vdW-DF2": [0.03, 0.95, 4.0, 5.8, 7.0], "r²SCAN+rVV10": [0.17, 1.14, 2.0, 4.1, 5.5], "optB88-vdW": [-0.01, 0.94, 4.1, 5.8, 7.0], "RPBE": [-0.24, 0.77, 5.9, 7.3, 8.3], "bonds_at_the_saddle": "O–H 1.53 Å", "log10_prefactor": 14.1}, {"step": "H2O* → H2O(g)", "times": "1/2", "rev-vdW-DF2": [0.5, 0.5, 10.1, 10.8, 11.3], "r²SCAN+rVV10": [0.64, 0.64, 8.6, 9.6, 10.2], "optB88-vdW": [0.51, 0.51, 10.0, 10.7, 11.2], "RPBE": [0.08, 0.08, 13.0, 13.1, 13.1], "log10_prefactor": 15.2}]}, {"dose": "H2", "sum": "2 H2(g) + 2 O* → 2 H2O(g)", "steps": [{"step": "H2(g) → H2*", "times": "2", "rev-vdW-DF2": [-0.47, 0.0, 5.8, 5.7, 5.7], "r²SCAN+rVV10": [-0.65, 0.0, 5.8, 5.7, 5.7], "optB88-vdW": [-0.39, 0.0, 5.8, 5.7, 5.7], "RPBE": [-0.22, 0.0, 5.8, 5.7, 5.7]}, {"step": "H2* → 2 H*, with no saddle by assumption", "times": "2", "note": "Many starts of H2* fell apart as they relaxed on the learned potential PET-MAD, so the simulation lets it split and rejoin with no saddle, beside any path that has one. DFT didn't test that.", "reaction_energy_eV": {"rev-vdW-DF2": -0.57, "r²SCAN+rVV10": -0.62, "optB88-vdW": -0.53, "RPBE": -0.53}}, {"step": "H* + O* → OH*", "times": "4", "values": "as above"}, {"step": "2 OH* → H2O* + O*", "times": "2", "rev-vdW-DF2": [-0.26, 0.11, 12.1, 12.2, 12.2], "r²SCAN+rVV10": [-0.11, 0.26, 10.5, 10.9, 11.1], "optB88-vdW": [-0.26, 0.11, 12.1, 12.2, 12.2], "RPBE": [-0.53, 0.0, 13.0, 13.1, 13.1], "bonds_at_the_saddle": "O–H 1.32 Å, H–O 1.14 Å", "log10_prefactor": 13.2}, {"step": "H2O* → H2O(g)", "times": "2", "values": "as above"}]}]}, "competing_reactions": {"fastest_steps_of_each_reactant_and_ligand": {"Rh(CH2CHCH2)(CO)2*": [{"step": "Rh(CH2CHCH2)(CO)2* → Rh(CH2CHCH2)(CO)* + CO*", "values": "as above"}, {"step": "Rh(CH2CHCH2)(CO)2* → Rh(CO)2* + CH2CHCH2*", "note": "Its top is the highest of several saddles.", "rev-vdW-DF2": [-0.18, 0.53, 7.6, 8.4, 9.0], "r²SCAN+rVV10": [-0.3, 0.5, 7.9, 8.7, 9.2], "optB88-vdW": [-0.08, 0.61, 6.8, 7.8, 8.4], "RPBE": [0.23, 0.93, 3.4, 4.9, 6.0], "bonds_at_the_saddle": "Rh–C 2.20 Å", "log10_prefactor": 13.1}, {"step": "Rh(CH2CHCH2)(CO)2* → Rh(CH2CHCH)(CO)2* + H*", "rev-vdW-DF2": [-0.18, 0.69, 6.8, 7.7, 8.4], "r²SCAN+rVV10": [-0.32, 0.57, 8.0, 8.7, 9.3], "optB88-vdW": [-0.02, 0.89, 4.6, 5.9, 6.8], "RPBE": [0.27, 1.21, 1.2, 3.1, 4.5], "bonds_at_the_saddle": "C–H 1.56 Å", "log10_prefactor": 13.8}, {"step": "Rh(CH2CHCH2)(CO)2* → Rh(CH2CHCH2)(CO)2(g)", "rev-vdW-DF2": [3.27, 3.27, -15.7, -9.8, -5.7], "r²SCAN+rVV10": [3.78, 3.78, -21.2, -14.3, -9.5], "optB88-vdW": [3.25, 3.25, -15.5, -9.7, -5.5], "RPBE": [1.63, 1.63, 1.7, 4.6, 6.6], "log10_prefactor": 18.9}], "H2*": [{"step": "H2* → 2 H*", "rev-vdW-DF2": [-0.57, 0.02, 13.0, 13.1, 13.1], "r²SCAN+rVV10": [-0.62, 0.01, 13.0, 13.1, 13.1], "optB88-vdW": [-0.53, 0.04, 13.0, 13.1, 13.1], "RPBE": [-0.53, 0.03, 13.0, 13.1, 13.1], "bonds_at_the_saddle": "H–H 1.17 Å", "log10_prefactor": 13.3}, {"step": "H2* → H2(g)", "values": "as above"}], "CH2CHCH2*": [{"step": "CH2CHCH2* → CH2CHCH* + H*", "values": "as above"}, {"step": "CH2CHCH2* + O* → CH2CHCH* + OH*", "rev-vdW-DF2": [0.35, 1.48, -1.2, 1.3, 3.0], "r²SCAN+rVV10": [0.28, 1.54, -1.8, 0.8, 2.6], "optB88-vdW": [0.43, 1.61, -2.6, 0.1, 2.0], "RPBE": [0.49, 1.65, -3.0, -0.2, 1.7], "bonds_at_the_saddle": "C–H 1.45 Å, H–O 1.30 Å", "log10_prefactor": 14.3}], "CO*": [{"step": "CO* → CO(g)", "values": "as above"}, {"step": "CO* → C* + O*", "rev-vdW-DF2": [0.96, 2.8, -16.9, -11.8, -8.2], "r²SCAN+rVV10": [0.79, 2.83, -17.2, -12.1, -8.4], "optB88-vdW": [1.0, 2.84, -17.4, -12.2, -8.5], "RPBE": [1.24, 3.04, -19.5, -13.9, -10.0], "bonds_at_the_saddle": "C–O 1.86 Å", "log10_prefactor": 12.8}]}, "the_precursor_alone": {"about": "One dose and purge of the precursor on the clean face at 400 °C, in rev-vdW-DF2's simulation.", "gases_given_off_less_taken_up_per_nm2": {"CO(g)": 610, "C2H2(g)": 450, "H2(g)": 310, "Rh(CH2CHCH2)(CO)2(g)": -300, "CH3CHCH2(g)": 0.23}, "left_on_each_nm2": {"CCHC*": 3.6, "C2*": 0.52, "C*": 0.12}, "one_of_its_routes": "Rh(CH2CHCH2)(CO)2(g) → Rh(s) + 3/2 C2H2(g) + 2 CO(g) + H2(g)", "steps": [{"step": "Rh(CH2CHCH2)(CO)2(g) → Rh(CH2CHCH2)(CO)2*", "values": "as above"}, {"step": "Rh(CH2CHCH2)(CO)2* → Rh(CH2CHCH2)(CO)* + CO*", "values": "as above"}, {"step": "Rh(CH2CHCH2)(CO)* → Rh(CH2CHCH2)* + CO*", "rev-vdW-DF2": [0.08, 0.19, 10.6, 11.0, 11.2], "r²SCAN+rVV10": [0.12, 0.2, 10.5, 10.9, 11.1], "optB88-vdW": [0.13, 0.2, 10.5, 10.9, 11.1], "RPBE": [0.06, 0.21, 10.4, 10.8, 11.1], "bonds_at_the_saddle": "Rh–O 3.15 Å", "log10_prefactor": 12.6}, {"step": "Rh(CH2CHCH2)* → Rh* + CH2CHCH2*", "rev-vdW-DF2": [0.16, 0.38, 8.5, 9.1, 9.5], "r²SCAN+rVV10": [0.1, 0.34, 9.0, 9.5, 9.8], "optB88-vdW": [0.17, 0.41, 8.1, 8.8, 9.2], "RPBE": [0.56, 0.82, 3.8, 5.2, 6.2], "bonds_at_the_saddle": "Rh–C 2.18 Å", "log10_prefactor": 12.4}, {"step": "CH2CHCH2* → CH2CHCH* + H*", "values": "as above"}, {"step": "CH2CHCH* → CH2CHC* + H*", "values": "as above"}, {"step": "CH2CHC* → CHCHC* + H*", "values": "as above"}, {"step": "CHCHC* → CCHC* + H*", "values": "as above"}, {"step": "CCHC* → CHC* + C*", "values": "as above"}, {"step": "CHC* + H* → C2H2*", "rev-vdW-DF2": [-0.27, 0.7, 6.0, 7.3, 8.3], "r²SCAN+rVV10": [-0.17, 0.75, 5.4, 6.8, 7.8], "optB88-vdW": [-0.4, 0.7, 6.0, 7.3, 8.3], "RPBE": [-0.39, 0.7, 6.0, 7.3, 8.2], "bonds_at_the_saddle": "C–H 1.61 Å", "log10_prefactor": 13.5}, {"step": "CO* → CO(g)", "times": "2", "values": "as above"}, {"step": "C* + H* → CH*", "rev-vdW-DF2": [-0.28, 0.74, 5.5, 6.9, 7.8], "r²SCAN+rVV10": [-0.17, 0.82, 4.7, 6.2, 7.3], "optB88-vdW": [-0.35, 0.74, 5.5, 6.9, 7.9], "RPBE": [-0.37, 0.73, 5.6, 7.0, 8.0], "bonds_at_the_saddle": "C–H 1.61 Å", "log10_prefactor": 13.4}, {"step": "2 CH* → C2H2*", "times": "1/2", "rev-vdW-DF2": [0.46, 1.14, 0.6, 2.8, 4.3], "r²SCAN+rVV10": [0.57, 1.21, -0.1, 2.1, 3.7], "optB88-vdW": [0.4, 1.13, 0.7, 2.9, 4.4], "RPBE": [0.4, 1.13, 0.8, 2.9, 4.4], "bonds_at_the_saddle": "C–C 2.31 Å", "log10_prefactor": 12.8}, {"step": "C2H2* → C2H2(g)", "times": "3/2", "rev-vdW-DF2": [2.86, 2.86, -13.0, -7.8, -4.2], "r²SCAN+rVV10": [3.15, 3.15, -16.1, -10.4, -6.4], "optB88-vdW": [2.71, 2.71, -11.5, -6.6, -3.1], "RPBE": [2.1, 2.1, -5.0, -1.2, 1.5], "log10_prefactor": 17.3}, {"step": "2 H* → H2*, with no saddle by assumption", "values": "as above"}, {"step": "H2* → H2(g)", "values": "as above"}, {"step": "Rh* → Rh(s)", "values": "as above"}]}, "by_thermodynamics": {"about": "Each reactant's most favourable overall reaction by itself or with the film, whatever its rate, among the calculated solids and this network's gases, by rev-vdW-DF2's free energy at 300 °C.", "Rh(CH2CHCH2)(CO)2": {"reaction": "Rh(CH2CHCH2)(CO)2(g) → Rh(s) + 11/4 C(s) + CO2(g) + 5/4 CH4(g)", "electronic energy, and free energy at 200, 300 and 400 °C with each gas at 1 bar, in eV": {"rev-vdW-DF2": [-2.98, -3.39, -3.47, -3.55], "r²SCAN+rVV10": [-3.1, -3.51, -3.59, -3.67], "optB88-vdW": [-2.92, -3.33, -3.41, -3.49], "RPBE": [-2.18, -2.58, -2.67, -2.74]}, "agreement": "The functionals agree on the sign at 300 °C, where they differ by up to 0.92 eV, or 28% of its mean size."}, "O3": {"reaction": "3/2 Rh(s) + O3(g) → 3/2 RhO2(s)", "electronic energy, and free energy at 200, 300 and 400 °C with each gas at 1 bar, in eV": {"rev-vdW-DF2": [-5.55, -4.43, -4.21, -3.99], "r²SCAN+rVV10": [-6.35, -5.22, -5.01, -4.79], "optB88-vdW": [-5.94, -4.82, -4.6, -4.38], "RPBE": [-4.22, -3.1, -2.88, -2.67]}, "agreement": "The functionals agree on the sign at 300 °C, where they differ by up to 2.13 eV, or 51% of its mean size."}, "H2": "none"}, "decomposition_in_the_gas": {"method": "Single points in Gaussian bases in our DFT code, on PBE0-D3(BJ) structures, for the single steps that a search with the learned potential OrbMol-v2 found likeliest. Saddles have transition-state theory's rates, and bonds that break without one a ceiling, from rejoining at every collision. The rates are for 10 Pa of the vapour in 100 Pa of N2, and are forward ones alone, so less is lost where the products rejoin. Surfaces, chains and routes of several steps aren't counted, and can be far faster. Against 5 measured rates of silanes' and aluminium alkyls' eliminations at high pressure, the rates were off by a mean factor of 18.1 in ωB97M-V, 19.8 in PBE0-D3(BJ) and 86.0 in r²SCAN-D4. As free-energy barriers, in ωB97M-V, 8 differences between them of over 0.2 eV (0.68 on average) were 29% off, and 100% had the right sign. So ωB97M-V missed our pass mark (tenfold, with differences under 50% off and 85% right in sign). No transition metal's rate was checked, nor the slowing at low pressure. These rates aren't in the simulation.", "Rh(CH2CHCH2)(CO)2": {"fastest_at_400_°C": "Rh(CH2CHCH2)(CO)2 → Rh(CH2CHCH2)(CO) + CO", "log10 of a ceiling on the calculated channels' forward rate per second at 200, 300 and 400 °C": {"ωB97M-V": [-1.3, 1.8, 3.7], "PBE0-D3(BJ)": [-3.8, 0.0, 2.5], "r²SCAN-D4": [-5.3, -1.3, 1.5], "ωB97M(2)": [-3.3, 0.4, 2.8], "CCSD(T)": [-2.2, 1.2, 3.3]}}, "O3": {"fastest_at_400_°C": "O3 → O2 + O", "log10 of a ceiling on the calculated channels' forward rate per second at 200, 300 and 400 °C": {"ωB97M-V": [0.5, 1.8, 2.7], "PBE0-D3(BJ)": [0.5, 1.8, 2.7], "r²SCAN-D4": [-1.4, 0.2, 1.4], "ωB97M(2)": [0.3, 1.6, 2.5], "CCSD(T)": [-1.6, 0.1, 1.3]}}, "H2": {"fastest_at_400_°C": "H2 → 2 H", "log10 of a ceiling on the calculated channels' forward rate per second at 200, 300 and 400 °C": {"ωB97M-V": [-39.8, -31.6, -25.8], "PBE0-D3(BJ)": [-38.0, -30.1, -24.5], "r²SCAN-D4": [-39.4, -31.3, -25.6], "ωB97M(2)": [-39.8, -31.6, -25.8], "CCSD(T)": [-40.2, -31.9, -26.1]}}}}, "simulated_growth": {"about": "Simulated every 25 °C. Growth is the metal's atoms a nm² in the last cycle, and counts from 0.15. It's unlimited, as in chemical vapour deposition, if it's over 30 or if a dose of the precursor by itself still deposits over a quarter as much after 200 to 1,900 s of it, on the shared steps, which lack any traps or routes that this cycle's add. That deposit may then still be changing, by tenfold or more. What one reactant deposits otherwise is named at about that share, and etching is a net loss of the metal. Such rates assume an endless supply of gas. Self-limited growth needn't be saturated, since the cycle may clear the residues that stop a reactant by itself. A window is where growth is self-limited, the metal's share of the deposit is within 9 at.% of the film's, the precursor doesn't go on depositing with its residues, and no foreign solid is named. One is named only if it's favoured at the end of every dose (in unlimited growth, of the precursor's), among the elements and the incomplete set of compounds, nearly all binary, that were calculated. The face also has to hold over one atom a nm² of each of its foreign elements, even if only in whole ligands, so a solid may be favoured within a window too. Of several, the one that gains most for each of its atoms is named, though another may be more stable. Where the cycles swing, and no solid passes that test in all of them, one that passes it in over half of them is named. All four functionals put every checked deposition from a halide, a carbonyl or RuO4 too far uphill, by about half of its enthalpy's mean size, so a lack of growth, or etching, may be false even where they agree.", "doubt": "The precursor's carbon has no sink in the model's main runs, so any that stays shuts the face, and limits the growth by assumption. A lack of deposition by the precursor alone, or a window's upper end, is therefore no sign that it's stable. In the other limit, if its carbon can also become graphite with no barrier, which may be too easy, the precursor alone first goes on depositing at 200 °C in rev-vdW-DF2. Only bare C atoms and chains become graphite, so any other fragments can jam the face, and delay that by over 100 K. Whether rev-vdW-DF2 has a window rests on which adsorbates are assumed to crowd each other.", "rev-vdW-DF2": {"°C": [100, 150, 200, 250, 300, 350, 400], "Rh in a cycle": [1.3, 3.3, 4.1, 5.2, 17, 81, 300], "Rh from the precursor alone, with no sink for its carbon": [0, 0, 0.053, 1.2, 13, 77, 300], "Rh from the precursor alone, if its residues can form solids, and its carbon graphite, with no barrier": [0, 0, 4.1, 6.1, 40, 430, 3400], "earlier_cycles_that_did_grow_where_the_last_doesn't,_if_ten_or_more": {"50 °C": 20}, "C left in broken ligands by its first dose": [7.2, 12, 12, 12, 12, 12, 12], "at_50_°C_where_the_cycles_give_no_growth": {"left_on_each_nm2": {"O*": 7.7, "CH3CO*": 5.7, "H*": 3.7}, "most_limiting_step": "CO* + O* → CO2*, in the dose and purge of O3. Its barrier on the bare face is 1.43 eV. Made ten times faster both ways, it raises the growth a few cycles later from 0.0052 to 0.008, the most of 17 tried that pile up no residue. Over the last 20 of 200 more cycles the mean growth is 0.0079 with that haste, and 0.0052 without."}}, "r²SCAN+rVV10": {"outcomes": {"50 °C": "no growth of Rh, with solid Rh2O3 favoured", "75 to 250 °C": "self-limited growth", "275 to 650 °C": "unlimited growth, with solid C favoured"}, "°C": [100, 150, 200, 250, 300, 350, 400], "Rh in a cycle": [1.5, 2.7, 4.2, 4.6, 10, 51, 220], "Rh from the precursor alone, with no sink for its carbon": [0.009, 0, 0.043, 0.53, 6.2, 46, 220], "Rh from the precursor alone, if its residues can form solids, and its carbon graphite, with no barrier": [0.009, 0, 0.085, 5.0, 18, 170, 1400], "C left in broken ligands by its first dose": [7.1, 7.9, 12, 12, 12, 12, 12], "at_50_°C_where_the_cycles_give_no_growth": {"left_on_each_nm2": {"H*": 16, "O*": 13, "RhO(CH2CHCH2)*": 2.9, "CH3CO*": 0.75}, "most_limiting_step": "H* + O* → OH*, in the dose and purge of H2. Its barrier on the bare face is 1.40 eV. Made ten times faster both ways, it raises the growth a few cycles later from 2.9e-06 to 1.6, the most of 3 tried that pile up no residue. Over the last 20 of 200 more cycles the mean growth is 1.8 with that haste, and 3e-06 without."}}, "optB88-vdW": {"outcomes": {"50 to 75 °C": "no growth of Rh", "100 to 125 °C": "self-limited growth", "150 °C": "self-limited growth, with solid C favoured", "175 to 225 °C": "self-limited growth", "250 to 650 °C": "unlimited growth, with solid C favoured"}, "°C": [100, 150, 200, 250, 300, 350, 400], "Rh in a cycle": [0.67, 3.6, 4.2, 8.6, 73, 610, 3100], "Rh from the precursor alone, with no sink for its carbon": [0, 0.0088, 0.18, 4.6, 69, 610, 3100], "Rh from the precursor alone, if its residues can form solids, and its carbon graphite, with no barrier": [0, 0.0099, 4.2, 9.3, 90, 940, 6900], "earlier_cycles_that_did_grow_where_the_last_doesn't,_if_ten_or_more": {"75 °C": 16}, "C left in broken ligands by its first dose": [7.5, 12, 12, 12, 12, 12, 12], "at_75_°C_where_the_cycles_give_no_growth": {"left_on_each_nm2": {"O*": 7.1, "CH3CO*": 5.6}, "most_limiting_step": "CH3CO* → CO* + CH3*, in the dose and purge of H2. Its barrier on the bare face is 1.17 eV. Made ten times faster both ways, it raises the growth a few cycles later from 0.051 to 0.37, the most of 34 tried that pile up no residue. Over the last 20 of 200 more cycles the mean growth is 0.48 with that haste, and 0.051 without."}}, "RPBE": {"outcomes": {"50 °C": "no growth of Rh", "75 °C": "self-limited growth", "100 °C": "no growth of Rh", "125 to 200 °C": "self-limited growth", "225 to 650 °C": "unlimited growth, with solid C favoured"}, "°C": [100, 150, 200, 250, 300, 350, 400], "Rh in a cycle": [0.11, 3.4, 4.1, 12, 67, 190, 360], "Rh from the precursor alone, with no sink for its carbon": [0, 0.015, 0.54, 9.2, 64, 180, 360], "Rh from the precursor alone, if its residues can form solids, and its carbon graphite, with no barrier": [0, 0.043, 4.3, 22, 390, 9000, 140000], "still_changing_in_the_last_cycle": "75 to 100 °C", "earlier_cycles_that_did_grow_where_the_last_doesn't,_if_ten_or_more": {"100 °C": 59}, "where_the_layer_swings_from_cycle_to_cycle_so_that_the_last_ones'_mean_is_given": "125 °C", "C left in broken ligands by its first dose": [8.1, 10, 10, 9.8, 8.8, 7.5, 6.5], "at_50_°C_where_the_cycles_give_no_growth": {"left_on_each_nm2": {"O*": 7.9, "RhO(CH2CHCH2)*": 2.6, "CH3CO*": 1.1}, "most_limiting_step": "Rh(CH2CHCH2)* → Rh* + CH2CHCH2*, in the dose and purge of H2. Its barrier on the bare face is 0.82 eV. Made ten times faster both ways, it raises the growth a few cycles later from 0.00026 to 0.0013, the most of 16 tried that pile up no residue. Over the last 20 of 200 more cycles the mean growth is 0.0012 with that haste, and 0.00026 without. It makes a bare adatom, which real growth may not need."}}, "rev-vdW-DF2, if every adsorbate crowds every other": {"50 to 250 °C": "no growth of Rh, with solid RhO2 favoured", "275 to 650 °C": "unlimited growth, with solid C favoured"}}, "one_simulated_cycle": {"about": "Cycle 3 of rev-vdW-DF2's simulation at 175 °C, on each nm². Only the largest amounts are given.", "doses": [{"dose": "Rh(CH2CHCH2)(CO)2", "gases_given_off_less_taken_up": {"CO(g)": 8.1, "H2(g)": 8.0, "Rh(CH2CHCH2)(CO)2(g)": -4.0, "C2H2(g)": 0.024}, "left_after_its_purge": {"CCHC*": 4.0}}, {"dose": "O3", "gases_given_off_less_taken_up": {"O2(g)": 27000000, "O3(g)": -18000000, "CO2(g)": 12, "H2O(g)": 2.0}, "left_after_its_purge": {"O*": 16}}, {"dose": "H2", "gases_given_off_less_taken_up": {"H2(g)": -16, "H2O(g)": 16}, "left_after_its_purge": {}}]}, "simulated_window_up_to_400_°C": {"rev-vdW-DF2": "75 to 125 and 175 to 250 °C", "r²SCAN+rVV10": "75 to 250 °C", "optB88-vdW": "100 to 125 and 175 to 225 °C", "RPBE": "75 and 125 to 200 °C", "agreement": "All have one, and share 125 and 175 to 200 °C.", "rev-vdW-DF2, if every adsorbate crowds every other": "none", "rev-vdW-DF2, if the steps whose tops weren't found have no barrier": "75 to 125 and 175 to 250 °C", "what the precursor's own deposition leaves of each window if its carbon can also become graphite with no barrier": {"rev-vdW-DF2": "75 to 125 and 175 °C", "r²SCAN+rVV10": "75 to 200 °C", "optB88-vdW": "100 to 125 °C", "RPBE": "75 and 125 to 175 °C"}, "caveat": "Within rev-vdW-DF2's window, a long dose of the precursor by itself favours solid C. It might go on decomposing on that solid, which the model can't show, so a real window may end far lower.", "solids_within_a_cycle": "At 175 °C rev-vdW-DF2 favours solid C after Rh(CH2CHCH2)(CO)2, by 1.19 eV an atom; and RhO2 after O3, by 1.34 eV an atom. The model keeps such atoms on top, for another dose to remove, so a real film may be less pure, or that solid.", "self-limited growth, without the window's other conditions": {"rev-vdW-DF2": "75 to 250 °C", "r²SCAN+rVV10": "75 to 250 °C", "optB88-vdW": "100 to 225 °C", "RPBE": "75 and 125 to 200 °C"}}}